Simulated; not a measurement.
{"formula": "Al8SiO14", "space_group": "Pmc2_1", "property": "relaxed structure and formation energy", "method": {"name": "r²SCAN", "program": "dft", "known_error": "On oxides and halides in our tests, it missed measured formation enthalpies by 0.07 eV per atom and volumes by 1% on average. Its competing phases and elements may have used any of our builds. Put on one zero, their energies agreed within 0.13 meV per atom in nine of ten, but about one magnetic run in fifty ended in another state."}, "notes": ["The hull is built from a list of measured and predicted phases of these elements, in the same method. Most of those were relaxed by a learned potential and then loosely by DFT, which in a few left the potential's cell as it was.", "A label such as Al1 counts that element's sites, in the structure's order.", "The formation energy is relative to fcc Al, diamond Si and O₂ molecules.", "Our list of phases has no other structure of this formula, so none was compared.", "The relaxed crystal is itself among the listed phases, one from the Materials Project.", "The gap in r²SCAN is typically 20 to 30% too narrow, by our tests."], "structure": {"cell": {"a": 2.938, "b": 7.688, "c": 22.99}, "sites": [["Al", "2a", 0, -0.003, 0], ["Al", "2a", 0, 0.0632, 0.1306], ["Al", "2a", 0, 0.1047, 0.7964], ["Al", "2a", 0, 0.4414, 0.6987], ["Al", "2a", 0, 0.4845, 0.825], ["Al", "2b", 0.5, 0.2684, 0.5858], ["Al", "2b", 0.5, 0.2302, 0.2442], ["Al", "2b", 0.5, 0.2459, 0.9108], ["Si", "2a", 0, 0.3737, 0.0292], ["O", "2a", 0, 0.1611, 0.8708], ["O", "2a", 0, 0.1587, 0.1964], ["O", "2a", 0, 0.2028, 0.5352], ["O", "2a", 0, 0.1802, 0.0597], ["O", "2a", 0, 0.3202, 0.7657], ["O", "2a", 0, 0.3447, 0.6295], ["O", "2a", 0, 0.3165, 0.2896], ["O", "2a", 0, 0.3426, 0.9605], ["O", "2b", 0.5, 0.0059, 0.2797], ["O", "2b", 0.5, 0.0523, 0.6199], ["O", "2b", 0.5, 0.0488, 0.964], ["O", "2b", 0.5, 0.4492, 0.8653], ["O", "2b", 0.5, 0.4409, 0.2008], ["O", "2b", 0.5, 0.4699, 0.0471]], "relaxed_in": "r²SCAN", "before_relaxation": {"source": "a calculated one from the Materials Project", "space_group": "Pmc2_1", "cell": {"a": 2.966, "b": 7.796, "c": 23.308}, "sites": [["Al", "2a", 0, 0.0173, 0], ["Al", "2a", 0, 0.0853, 0.1288], ["Al", "2a", 0, 0.0901, 0.7955], ["Al", "2a", 0, 0.426, 0.6958], ["Al", "2a", 0, 0.4674, 0.8208], ["Al", "2b", 0.5, 0.2447, 0.585], ["Al", "2b", 0.5, 0.2462, 0.2423], ["Al", "2b", 0.5, 0.2477, 0.9082], ["Si", "2a", 0, 0.3912, 0.0248], ["O", "2a", 0, 0.1589, 0.8689], ["O", "2a", 0, 0.1714, 0.1958], ["O", "2a", 0, 0.1807, 0.5351], ["O", "2a", 0, 0.2021, 0.0582], ["O", "2a", 0, 0.3029, 0.7624], ["O", "2a", 0, 0.3235, 0.6278], ["O", "2a", 0, 0.3351, 0.2857], ["O", "2a", 0, 0.3517, 0.9569], ["O", "2b", 0.5, 0.0236, 0.2809], ["O", "2b", 0.5, 0.0292, 0.6183], ["O", "2b", 0.5, 0.0628, 0.9636], ["O", "2b", 0.5, 0.442, 0.8611], ["O", "2b", 0.5, 0.4558, 0.1966], ["O", "2b", 0.5, 0.4886, 0.0419]]}}, "values": {"formation_energy_eV_per_atom": -3.169, "energy_above_hull_meV_per_atom": 104, "cohesive_energy_eV_per_atom": 6.35, "band_gap_eV": 4.04, "gap_is_direct": true, "least_direct_gap_eV": 4.04, "density_g_per_cm3": 2.99, "volume_Å3_per_atom": 11.29, "magnetic_order": "none", "dimensions_of_bonding": 3, "is_polar": true, "nearest_neighbours_Å": {"Si–O": 1.6, "Al–O": 1.68}, "neighbours": {"Al1": "4 O (2 at 1.73, 1 at 1.74 and 1 at 1.97 Å) [AlO₄ tetrahedron, uneven bonds, angles 100 to 116°]", "Al2, Al3, Al4 and Al5": "4 O at 1.68 to 1.86 Å [AlO₄ tetrahedron, uneven bonds, angles 97 to 125°]", "Al6": "6 O (5 at 1.84 to 1.94 and 1 at 2.20 Å) [AlO₆ octahedron, uneven bonds, angles 79 to 103°]", "Al7 and Al8": "6 O at 1.85 to 2.00 Å [AlO₆ octahedron, angles 80 to 105°]", "Si": "4 O (1 at 1.60, 1 at 1.64 and 2 at 1.70 Å) [SiO₄ tetrahedron, angles 107 to 120°]", "O1, O5 and O6": "3 Al at 1.76 to 1.87 Å", "O2": "3 Al (1 at 1.68 and 2 at 1.91 Å)", "O3 and O7": "3 Al at 1.73 to 1.94 Å", "O4 and O8": "1 Si at 1.60 to 1.64 Å and 2 Al at 1.86 to 2.00 Å", "O9, O12 and O13": "3 Al at 1.73 to 1.91 Å", "O10": "3 Al (2 at 1.73 and 1 at 1.84 Å)", "O11": "3 Al (2 at 1.73 and 1 at 1.95 Å, the nearest two 116° apart)", "O14": "2 Si at 1.70 Å (120° apart) and 1 Al at 2.20 Å"}, "shortest_distances_of_other_pairs_Å": {"Al–Al": 2.92, "Si–Si": 2.94, "Al–Si": 2.97}, "lowest_mixture_of_other_formulas": [{"formula": "Al2O3", "space_group": "R-3c", "share_of_atoms": 0.652, "formation_energy_eV_per_atom": -3.308, "structure_is_from": "the Materials Project"}, {"formula": "Al2SiO5", "space_group": "P-1", "share_of_atoms": 0.348, "formation_energy_eV_per_atom": -3.207, "structure_is_from": "the Materials Project"}], "energy_above_that_mixture_meV_per_atom": 104}, "notes_on_the_results": {"notes": ["DFT reaches this structure both by itself and after a learned potential has taken the relaxation's first steps. No distortion of lower symmetry was looked for, except any that an order of spins or orbitals brings, so the crystal may be unstable against one.", "Through its 4 to 6 O, each Al shares edges with 0 to 2 Al, and corners with 6 to 8 Al (Al–O–Al 105 to 144°) and 0 to 2 Si. Through its 4 O, Si shares corners with 6 Al and 2 Si (Si–O–Si 120°).", "No moments survive from a start with parallel spins.", "The band gap is direct, at Γ."]}, "run_times": {"relaxation_and_ground_state": ["The learned potential PET-MAD, first guess at the structure, which DFT may not use (46 atoms): 19 s on 4 vCPUs (Intel Xeon).", "r²SCAN single point, 2 runs (46 atoms, 24 k-points, spin-polarised): 12 s each on 16 vCPUs (AMD EPYC).", "r²SCAN single point (46 atoms, 80 k-points): 1.8 min on 4 vCPUs (Intel Xeon 6975P-C).", "r²SCAN relaxation, 2 runs (46 atoms): 55 s (24 k-points, 5 steps) and 61 s (21 k-points, 6 steps) on 4 vCPUs (Intel Xeon 6975P-C).", "r²SCAN single point with band energies, 2 runs (46 atoms, 24 k-points): 44 s (bands at 17 k-points) and 2.2 min (bands at 56 k-points) on 4 vCPUs.", "Together these used 34 vCPU-minutes."]}}